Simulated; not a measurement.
{"formula": "MnP", "space_group": "Pnma", "property": "surface energy and work function", "of": {"face": "(1 0 0)", "termination": "half a plane of Mn, with P at 0.98 Å beneath it as cut"}, "method": {"name": "r²SCAN on a slab", "program": "dft", "known_error": "In our r²SCAN tests on four faces of Fe and Ni, work functions were 0.25 to 1.0 eV too low, and Fe's mean surface energy matched measurement; other magnets' are untested."}, "notes": ["The slab was started in the crystal's magnetic order, and no other was tried at the face.", "The surface stress is rough: in our test on one face of a metal, it went from 0.8 to 1.9 N/m with the mesh and the thickness.", "The moments are sizes, for each element's outermost atoms, however deep those lie. Each is within a sphere whose radius is about 0.4 of its atom's shortest bond, so a change in that bond at the face changes the value by that alone.", "The cut leaves half of one plane on each side, and a face that ends in a whole plane can have very different values.", "The slab is bare and stoichiometric. A learned potential (PET-OMat) chose its cut and starting positions, from which r²SCAN relaxed it. A reconstruction may have been missed, and no other thickness was tried.", "The remaining notes are on the crystal's structure and ground state.", "r²SCAN can give a metal moments that are too large, or that the real one lacks, and can choose the wrong order."], "caution": "The crystal's structure or ground state is in some doubt; see the notes after the results.", "values": {"surface_energy_J_per_m2": 1.77, "work_function_eV": 4.14, "tensile_surface_stress_averaged_over_directions_N_per_m": 0.9, "outer_atoms_move_out_from_slab_middle_A": {"Mn": 0.04}, "moment_within_spheres_of_topmost_atoms_μB": {"Mn": {"least": 3.43, "greatest": 3.95}}, "their_moment_within_spheres_in_the_crystal_μB": {"Mn": 2.25}}, "structure": {"cell": {"a": 5.222, "b": 3.216, "c": 5.877}, "sites": [["Mn", "4c", 0.0037, 0.25, 0.1969], ["P", "4c", 0.1868, 0.25, 0.57]], "relaxed_in": "r²SCAN", "starting_structure": "a measured one from the Crystallography Open Database", "slab": {"atoms": 32, "thickness_A": 10.4, "surface_cell": {"a": 3.22, "b": 11.75, "gamma": 90.0}}}, "ground_state": {"method": "r²SCAN", "program": "dft", "energy_above_hull_meV_per_atom": 0, "magnetic_order": "antiferromagnetic"}, "notes_on_the_results": {"notes": ["The cut breaks 31.7 Mn–P (2.27 to 2.42 Å) and 10.6 Mn–Mn (2.64 to 2.73 Å) bonds per nm², besides 10.6 P–P (2.66 Å) contacts, for the two new faces together.", "Another cut of this face gives 2.03 J/m², as the mean of its two sides.", "The remaining notes are on the crystal's structure and ground state.", "In its magnetic order, a distortion shifts atoms by up to 0.02 Å, which is averaged out in the structure that is given."]}, "run_times": {"this_property": ["The learned potential PET-OMat, first guess at the structure, which DFT may not use (16 atoms): 17 s on 4 vCPUs (AMD EPYC).", "The learned potential PET-OMat, screening and relaxations of candidate slabs, 4 runs: from 49 s (at most 96 atoms, 1 face) to 2.5 min (at most 96 atoms, 13 faces) on 16 vCPUs, summing to 5.3 min.", "r²SCAN relaxation in a fixed cell, 4 runs (32 atoms, spin-polarised, cell with vacuum): from 41 s (48 k-points, 6 steps) to 3.5 min (48 k-points, 7 steps) on 16 vCPUs (AMD EPYC), summing to 8.1 min.", "r²SCAN single point, 7 runs (spin-polarised): from 26 s (16 atoms, 1,071 k-points) to 2.2 min (32 atoms, 119 k-points, cell with vacuum) on 16 vCPUs (AMD EPYC), summing to 7.6 min.", "Together these used 5.6 vCPU-hours.", "These runs were for 4 cuts of its faces together."]}}